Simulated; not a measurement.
{"formula": "CuTi3V2(PO4)6", "space_group": "P1", "property": "electric field gradients and quadrupole couplings", "method": {"name": "r²SCAN+U (U = 1.4 eV on Ti and 1 eV on V)", "program": "dft", "known_error": "In our tests on 74 crystals, none a known magnet or with a U, 83 quadrupole couplings lay typically 10% from the measured ones, but small ones can be far off, and in four salts with nearly degenerate d orbitals Fe's Mössbauer splittings were mostly 1.6 to 3 times too large."}, "notes": ["The gradients are for atoms at rest. Vzz is the tensor's principal value of largest size. A coupling is the size of eQVzz/h, for the isotope's tabulated quadrupole moment Q (Stone, IAEA, INDC(NDS)-0833, 2021). A site's number counts its element's sites in the structure's order.", "The gradients are those of the magnetic state, whose order, uneven filling of the orbitals or slight distortion can give a site a gradient or an asymmetry that the structure's symmetry forbids. Where it makes a site's atoms differ, the largest is given. An NQR line leaves out the hyperfine field of that order, which would split it.", "The remaining notes are on the crystal's structure and ground state.", "r²SCAN binds monovalent Cu in oxides too weakly against divalent Cu and the metal, by about 0.1 eV for each Cu atom in our test against measurement. So it makes Cu₂O unstable against CuO and Cu, though the real one is stable.", "r²SCAN+U can choose the wrong magnetic order, or give one to a crystal that really has none."], "caution": "Some of these results are doubtful; see the notes after them.", "values": {"sites": {"Cu": {"Vzz_1e21_V_per_m2": 27.4, "asymmetry": 0.05, "Vzz_axis": "towards a neighbouring O", "isotope": "63Cu", "quadrupole_coupling_size_MHz": 146, "highest_NQR_line_MHz": 72.8}, "Ti1": {"Vzz_1e21_V_per_m2": -0.95, "asymmetry": 0.62, "isotope": "49Ti", "quadrupole_coupling_size_MHz": 5.7, "highest_NQR_line_MHz": 1.17}, "Ti2": {"Vzz_1e21_V_per_m2": 1.63, "asymmetry": 0.51, "isotope": "49Ti", "quadrupole_coupling_size_MHz": 9.76, "highest_NQR_line_MHz": 2.03}, "Ti3": {"Vzz_1e21_V_per_m2": -0.73, "asymmetry": 0.67, "isotope": "49Ti", "quadrupole_coupling_size_MHz": 4.39, "highest_NQR_line_MHz": 0.895}, "V1": {"Vzz_1e21_V_per_m2": 1.15, "asymmetry": 0.77, "isotope": "51V", "quadrupole_coupling_size_MHz": 1.45, "highest_NQR_line_MHz": 0.29}, "V2": {"Vzz_1e21_V_per_m2": -1.43, "asymmetry": 0.47, "isotope": "51V", "quadrupole_coupling_size_MHz": 1.8, "highest_NQR_line_MHz": 0.377}, "P1": {"Vzz_1e21_V_per_m2": -2.86, "asymmetry": 0.54}, "P2": {"Vzz_1e21_V_per_m2": -3.73, "asymmetry": 0.17}, "P3": {"Vzz_1e21_V_per_m2": -1.78, "asymmetry": 0.95}, "P4": {"Vzz_1e21_V_per_m2": -2.84, "asymmetry": 0.34}, "P5": {"Vzz_1e21_V_per_m2": -2.75, "asymmetry": 0.61}, "P6": {"Vzz_1e21_V_per_m2": -3.64, "asymmetry": 0.24}, "O1": {"Vzz_1e21_V_per_m2": 9.85, "asymmetry": 0.04, "isotope": "17O", "quadrupole_coupling_size_MHz": 6.1, "highest_NQR_line_MHz": 1.83}, "O2": {"Vzz_1e21_V_per_m2": 9.41, "asymmetry": 0.59, "isotope": "17O", "quadrupole_coupling_size_MHz": 5.83, "highest_NQR_line_MHz": 1.65}, "O3": {"Vzz_1e21_V_per_m2": 9.61, "asymmetry": 0.36, "isotope": "17O", "quadrupole_coupling_size_MHz": 5.95, "highest_NQR_line_MHz": 1.74}, "O4": {"Vzz_1e21_V_per_m2": 10.0, "asymmetry": 0.11, "isotope": "17O", "quadrupole_coupling_size_MHz": 6.19, "highest_NQR_line_MHz": 1.85}, "O5": {"Vzz_1e21_V_per_m2": 8.95, "asymmetry": 0.25, "isotope": "17O", "quadrupole_coupling_size_MHz": 5.54, "highest_NQR_line_MHz": 1.64}, "O6": {"Vzz_1e21_V_per_m2": 9.42, "asymmetry": 0.61, "isotope": "17O", "quadrupole_coupling_size_MHz": 5.83, "highest_NQR_line_MHz": 1.64}, "O7": {"Vzz_1e21_V_per_m2": 9.75, "asymmetry": 0.77, "isotope": "17O", "quadrupole_coupling_size_MHz": 6.04, "highest_NQR_line_MHz": 1.66}, "O8": {"Vzz_1e21_V_per_m2": 9.3, "asymmetry": 0.08, "isotope": "17O", "quadrupole_coupling_size_MHz": 5.76, "highest_NQR_line_MHz": 1.72}, "O9": {"Vzz_1e21_V_per_m2": 10.1, "asymmetry": 0.09, "isotope": "17O", "quadrupole_coupling_size_MHz": 6.25, "highest_NQR_line_MHz": 1.87}, "O10": {"Vzz_1e21_V_per_m2": 9.56, "asymmetry": 0.54, "isotope": "17O", "quadrupole_coupling_size_MHz": 5.92, "highest_NQR_line_MHz": 1.69}, "O11": {"Vzz_1e21_V_per_m2": 9.65, "asymmetry": 0.59, "isotope": "17O", "quadrupole_coupling_size_MHz": 5.97, "highest_NQR_line_MHz": 1.69}, "O12": {"Vzz_1e21_V_per_m2": 9.7, "asymmetry": 0.08, "isotope": "17O", "quadrupole_coupling_size_MHz": 6.01, "highest_NQR_line_MHz": 1.8}, "O13": {"Vzz_1e21_V_per_m2": 9.79, "asymmetry": 0.11, "isotope": "17O", "quadrupole_coupling_size_MHz": 6.06, "highest_NQR_line_MHz": 1.81}, "O14": {"Vzz_1e21_V_per_m2": 9.64, "asymmetry": 0.66, "isotope": "17O", "quadrupole_coupling_size_MHz": 5.96, "highest_NQR_line_MHz": 1.67}, "O15": {"Vzz_1e21_V_per_m2": 9.73, "asymmetry": 0.59, "isotope": "17O", "quadrupole_coupling_size_MHz": 6.02, "highest_NQR_line_MHz": 1.71}, "O16": {"Vzz_1e21_V_per_m2": 9.46, "asymmetry": 0.02, "isotope": "17O", "quadrupole_coupling_size_MHz": 5.86, "highest_NQR_line_MHz": 1.76}, "O17": {"Vzz_1e21_V_per_m2": 9.82, "asymmetry": 0.04, "isotope": "17O", "quadrupole_coupling_size_MHz": 6.08, "highest_NQR_line_MHz": 1.82}, "O18": {"Vzz_1e21_V_per_m2": 9.51, "asymmetry": 0.67, "isotope": "17O", "quadrupole_coupling_size_MHz": 5.89, "highest_NQR_line_MHz": 1.65}, "O19": {"Vzz_1e21_V_per_m2": 9.48, "asymmetry": 0.53, "isotope": "17O", "quadrupole_coupling_size_MHz": 5.87, "highest_NQR_line_MHz": 1.68}, "O20": {"Vzz_1e21_V_per_m2": 10.5, "asymmetry": 0.23, "isotope": "17O", "quadrupole_coupling_size_MHz": 6.52, "highest_NQR_line_MHz": 1.94}, "O21": {"Vzz_1e21_V_per_m2": 9.74, "asymmetry": 0.03, "isotope": "17O", "quadrupole_coupling_size_MHz": 6.03, "highest_NQR_line_MHz": 1.81}, "O22": {"Vzz_1e21_V_per_m2": 9.6, "asymmetry": 0.42, "isotope": "17O", "quadrupole_coupling_size_MHz": 5.94, "highest_NQR_line_MHz": 1.73}, "O23": {"Vzz_1e21_V_per_m2": 9.41, "asymmetry": 0.7, "isotope": "17O", "quadrupole_coupling_size_MHz": 5.83, "highest_NQR_line_MHz": 1.62}, "O24": {"Vzz_1e21_V_per_m2": 9.0, "asymmetry": 0.25, "isotope": "17O", "quadrupole_coupling_size_MHz": 5.57, "highest_NQR_line_MHz": 1.65}}}, "structure": {"cell": {"a": 8.427, "b": 8.448, "c": 8.505, "alpha": 60.87, "beta": 60.56, "gamma": 61.27}, "sites": [["Cu", "1a", 0, 0, 0], ["Ti", "1a", 0.2846, 0.2809, 0.2928], ["Ti", "1a", 0.4946, 0.4939, 0.5066], ["Ti", "1a", 0.7874, 0.7836, 0.7971], ["V", "1a", 0.1416, 0.1354, 0.1496], ["V", "1a", 0.6405, 0.6374, 0.6494], ["P", "1a", 0.0979, 0.6813, 0.4042], ["P", "1a", 0.1887, 0.5961, 0.9054], ["P", "1a", 0.3904, 0.0913, 0.6943], ["P", "1a", 0.6033, 0.8912, 0.1937], ["P", "1a", 0.6849, 0.3911, 0.1067], ["P", "1a", 0.8926, 0.1886, 0.6066], ["O", "1a", 0.0222, 0.646, 0.8412], ["O", "1a", 0.0558, 0.1915, 0.4094], ["O", "1a", 0.101, 0.8711, 0.2487], ["O", "1a", 0.143, 0.5169, 0.3412], ["O", "1a", 0.1664, 0.7445, 0.9666], ["O", "1a", 0.1961, 0.3971, 0.0647], ["O", "1a", 0.228, 0.0888, 0.8858], ["O", "1a", 0.2489, 0.6196, 0.4915], ["O", "1a", 0.3311, 0.1334, 0.5302], ["O", "1a", 0.3852, 0.5661, 0.7409], ["O", "1a", 0.4055, 0.0517, 0.2037], ["O", "1a", 0.4691, 0.2481, 0.6396], ["O", "1a", 0.5251, 0.3227, 0.1474], ["O", "1a", 0.5517, 0.8958, 0.7118], ["O", "1a", 0.5727, 0.7311, 0.3915], ["O", "1a", 0.615, 0.4754, 0.2625], ["O", "1a", 0.6452, 0.8243, 0.0334], ["O", "1a", 0.7005, 0.5513, 0.9096], ["O", "1a", 0.7321, 0.3845, 0.5715], ["O", "1a", 0.7611, 0.9505, 0.1595], ["O", "1a", 0.8262, 0.022, 0.6589], ["O", "1a", 0.876, 0.2381, 0.1091], ["O", "1a", 0.8984, 0.6972, 0.5642], ["O", "1a", 0.9494, 0.1711, 0.7551]], "relaxed_in": "r²SCAN+U (U = 1.4 eV on Ti and 1 eV on V)", "starting_structure": "a calculated one from the Materials Project"}, "ground_state": {"method": "r²SCAN+U", "program": "dft", "energy_above_hull_meV_per_atom": 68, "magnetic_order": "ferrimagnetic", "kind_of_order_is_decided_in_this_method": false}, "notes_on_the_results": {"notes": ["By Löwdin's projections, Cu's d orbitals hold 9.21 electrons, and dxy + dx²−y² − (dxz + dyz)/2 − dz² is +0.71, with z along the axis of Vzz. These counts move charge from anions to cations, so they compare only between sites with like neighbours, and to about 0.03 electron. A positive imbalance makes Vzz more positive, but uneven p orbitals, which aren't counted, often outweigh it.", "Where the asymmetry is near 1, Vzz's sign and axis say little.", "The remaining notes are on the crystal's structure and ground state.", "The crystal's relaxation began in space group R3 with 36 atoms in the primitive cell, and didn't keep that symmetry.", "The magnetic order is undecided, since the lowest states are too close to rank with confidence.", "The electrons with a U may settle in several states, and this is the lowest that a search found in this cell.", "The crystal has moments on Cu, which has no U, and in our tests on such compounds the gap in r²SCAN+U was typically a third of HSE06's."]}, "run_times": {"this_property": ["r²SCAN+U single point with electric field gradients (36 atoms, 128 k-points, spin-polarised): 3.2 min on 16 vCPUs (AMD EPYC).", "r²SCAN+U single point (36 atoms, 128 k-points, spin-polarised): 3.8 min on 16 vCPUs (AMD EPYC).", "Together these used 1.9 vCPU-hours."]}}